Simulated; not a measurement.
{"formula": "Li2Rh2GeO6", "space_group": "C2/m", "property": "spin–orbit splittings at the band edges", "method": {"name": "r²SCAN with spin–orbit coupling", "program": "dft", "known_error": "In our tests on 11 semiconductors with no atom heavier than tellurium, r²SCAN's split-off energies were typically 5% under the measured ones (in Carrier and Wei, arXiv:cond-mat/0403409), while its gaps are usually too narrow, and its spin splittings have had only one test against measurement (Sakano et al., arXiv:1205.3005)."}, "notes": ["The bands, and so the gap, were made self-consistent with spin–orbit coupling, with no atom moved.", "The crystal has an inversion, which with time reversal keeps every level twofold, so no band's spins are split.", "Coordinates of k are in the reciprocal axes of the conventional cell.", "The remaining notes are on the crystal's structure and ground state.", "In our tests on compounds of Rh, Ir, Pd, Pt or Au with oxygen or a halogen, the gap in r²SCAN was typically 30 to 50% narrower than HSE06's, which may itself be too wide."], "structure": {"cell": {"a": 5.178, "b": 8.931, "c": 5.096, "beta": 110.12}, "sites": [["Li", "4g", 0, 0.1715, 0], ["Rh", "4h", 0, 0.3348, 0.5], ["Ge", "2c", 0, 0, 0.5], ["O", "4i", 0.2305, 0, 0.2834], ["O", "8j", 0.2301, 0.163, 0.7151]], "relaxed_in": "r²SCAN", "starting_structure": "a calculated one from the Alexandria database"}, "values": {"r²SCAN_gap_without_the_coupling_eV": 2.11, "r²SCAN_gap_with_the_coupling_eV": 2.12, "valence_top_at": "zone-boundary point k = (0, 1, 0.5)", "conduction_bottom_at": "near k = (0.46, 0, −0.37)", "valence_spin_splitting_meV": 0, "valence_spin_splitting_coefficient_α_eV_Å": 0, "conduction_spin_splitting_meV": 0, "conduction_spin_splitting_coefficient_α_eV_Å": 0}, "ground_state": {"method": "r²SCAN", "program": "dft", "energy_above_hull_meV_per_atom": 48, "magnetic_order": "none"}, "notes_on_the_results": {"notes": ["Without the coupling, neither edge is a threefold level that lies clear of the other bands, so no split-off energy is given."]}, "run_times": {"this_property": ["r²SCAN+SOC single point with band energies (11 atoms, 100 k-points, with a search for the band edges over many further k-points): 7 s on 16 vCPUs (Intel Xeon)."]}}